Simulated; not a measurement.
{"film": "amorphous In–Zn oxide (In:Zn = 1:5)", "defect": "one added H", "series": "Added H atoms in amorphous In–Zn oxide (In:Zn = 1:5), from site to site", "method": "Plane-wave PAW DFT in our DFT code, at the one k-point (¼, ¼, ¼) and at the film's own fixed lattice. r²SCAN found the structures, with the middle of a smooth cutoff at 330 eV in the searches and then at 540 eV. HSE06, DD-PBE0 and HISS are single points at those structures, at 510 eV. DD-PBE0 has 1/ε∞ = 0.253 of exact exchange, by the film's calculated ε∞, and HISS is a double range-separated hybrid. An even number of electrons was relaxed without spin, and then tested for a lower magnetic state in r²SCAN, but in the hybrids only at saddles with a narrow gap. \"HSE06, relaxed\" is no single point, but has each structure converged again in HSE06. At each charge DFT relaxed starting structures about the site, and for a full shell that stayed there a learned potential proposed more. The lowest form at the site was taken, which needn't be the lowest in the cell. Where hops were searched, it then settled, step by step, into any lower minimum that it reaches with its electrons kept, either over less than 0.2 eV or, if that minimum is no hop away, by a way no higher than its lowest hop. Values are for the settled form unless they say otherwise. H was searched throughout one sphere, of radius 3.5 Å about an O, so its forms lie at different places. At +1 it's a hydroxyl. At −1 it was searched as H⁻ on metal, and separately as a hydroxyl beside two electrons that metals trap within 4.2 Å of the H, and a level takes the lower of those in each method unless it says otherwise. That second search mostly began by drawing two metals together as the O between them made way. It had no learned potential, hops or settling, so how fast its form arises is unknown, and charge 0 wasn't started from it. A formation energy has the Fermi level at the conduction edge, counts O from ½O₂ and H from ½H₂ at rest, and has Kumagai and Oba's correction for a charge's images. A level (q/q′) is the Fermi level at which those charges tie. Levels are counted from the same method's conduction edge in the perfect cell, with its atoms at rest, so a negative one is in the gap and a positive one in the band. That edge is at Γ, from a 2×2×2 mesh. Electrons that spread over more than a quarter of the atoms are the band's, and give no value. Atoms' shares and charges, lengths and harmonic wavenumbers are r²SCAN's. A free energy adds the ideal gas and three modes for each atom that comes or goes, and no other change in the film's vibrations or edges. To see whether the glass itself had relaxed, each full shell's form was undone, with any missing O put back in the best of up to 25 holes. A form one hop away wasn't, and may include such a gain. It's the end of one of the lowest few hops, and others may end lower. In, Ga and Zn count as bonded to O within 2.65, 2.35 and 2.5 Å, and to H within 2.45, 2.2 and 2.25. A bond to O is broken or made if it passes that by 0.15 Å on both sides. Coordinates are in Å from the O, the vacant site, the H or the middle of two H.", "film's_making": "The film is modelled by 6 cubic, periodic and stoichiometric cells of 150 atoms, with no surface and no hydrogen of their own. A learned potential cooled each from a melt, at 30 K/ps from 1,900 to 700 K, at no pressure. Most compositions were cooled more slowly, but those like this one then tend to crystallise. 2 more of this film's cells were dropped for beginning to crystallise. r²SCAN relaxed the cells to zero pressure, though a cube keeps a shear stress of about 1 GPa, and aged them: it put a vacancy (neutral, and +2) or a proton at each O, or a hydride beside each metal atom, relaxed, undid that and relaxed again, and kept any form that was over 0.04 eV lower with no O–O or metal–metal bond. A wider search can still find lower ones. A sputtered or ALD film isn't made so, and its structure may differ.", "known_errors": "At 34 sites r²SCAN's search was repeated with twice the effort and another seed. Of their 60 forms, 49 kept their energy within 0.05 eV. Seven came out lower, by up to 0.4 eV (about 30% of r²SCAN's gap), and four higher, by up to 0.75. Forms in five compositions were relaxed again in cells eight times as large, in r²SCAN at the lower cutoff and with no new search. Some bare vacancies then gave their electrons to the band, and fell by 0.4 to 1.5 eV (30% of r²SCAN's gap or more), so the small cell can hold forms that a film wouldn't. They were all three neutral ones whose filled level lay within 0.3 eV of the conduction edge, three of 13 from there to 0.7, and seven of nine at +1 within 0.6, but none of 13 deeper forms. With electrons kept at the defect, 39 levels moved by 0.05 eV (root mean square; 4% of that gap), and 81 formation energies by 0.06, but 20 others, in which more than five atoms move over 0.5 Å, by 0.18 (15%). At the same structures, 16 r²SCAN levels differed in VASP by 0.04 eV, and 40 formation energies by 0.07 (root mean squares; 3 and 5% of the gap). From each method's conduction edge, 29 levels lay on average 0.57 eV higher in r²SCAN than in the RPA with G₀W₀'s edge, and 0.40 higher in HSE06 (19 and 14% of G₀W₀'s gap). DD-PBE0's and HISS's differed from the RPA's by 2 and 5% of it (root mean squares), though their gaps are 17% wider. Those tests were made before the hydroxyl was searched at −1. With about twice the starts its energy stayed within 0.05 eV at 17 of 24 sites, fell at six, by up to 0.3 eV (about 25% of r²SCAN's gap), and rose at one, by 0.4. A site then also starts from the whole cell's other minima, which lowered about one in eight, by a median of 0.3 eV and up to 1.2. Others may be missed by as much. In cells eight times as large, 20 forms with two electrons trapped beside one H were relaxed again too. Five of the nine whose filled level lay over r²SCAN's conduction edge or within 0.3 eV of it gave them to the band, but none of 11 deeper ones. With their electrons kept, their levels moved by 0.05 eV (root mean square; 3% of r²SCAN's gap). With the hydroxyl, 13 r²SCAN levels differed in VASP by 0.02 eV (2% of the gap), and 11 lay on average 0.57 eV over the RPA's, HSE06's 0.36 over, DD-PBE0's 0.04 under and HISS's 0.06 over (19, 12, 1 and 2% of G₀W₀'s gap). The correction for images puts its whole charge at the H, which by a model of two point charges lowers its level by about 0.02 eV.", "lab_check": "We found no measured thermodynamic level or formation energy of this defect in an amorphous film, so those and their trends with composition are unchecked. r²SCAN and HSE06 make H a shallow donor in crystalline ZnO, In₂O₃ and β-Ga₂O₃, as H or muonium is observed to be, while DD-PBE0 and HISS put its (+1/−1) level 0.3 eV under β-Ga₂O₃'s conduction edge. In dense amorphous InGaZnO₄ each method makes the lowest H⁺ stabler than the lowest H⁻ up to the conduction edge, in all eight cells, and in HSE06 no neutral atom was stable at any of 58 sites, as measured carriers and muons imply. A hydroxyl beside two trapped electrons, which was searched after that check, is stabler than the cell's lowest H⁺ at the edge in one of them in DD-PBE0 and HISS, and in none in r²SCAN or HSE06. With no bar set, H⁻'s filled level there (at the 50 or so sites where it stood out from the valence band) was on average 27% shallower in HSE06 than a measured state that grows with H but may be OH's, and 3 to 6% deeper in HISS and DD-PBE0. Five of hydrogen's harmonic wavenumbers in crystalline ZnO and In₂O₃ were 5.3% from measured ones in r²SCAN (root mean square, with the stretches' anharmonicity taken out), which just misses our bar of 5%. HSE06's gap of amorphous InGaZnO₄ is 21% under measured ones, and DD-PBE0's and HISS's are 8 to 9% over.", "cell": {"atoms": "In12 Zn60 O78", "side_Å": 12.18, "film's_density_g/cm³": 5.92}, "site": "cell 5, site 104, an O that was chosen at random, apart from its cell's others", "cell's_gap_eV": {"r²SCAN": 1.04, "HSE06": 2.18, "DD-PBE0": 2.9, "HISS": 3.08, "HSE06, relaxed": 2.22}, "calculated_static_permittivity_in_the_correction": 12.1, "charges": [{"charge": "+1", "starting_structures": "57, of which 9 went to another place or bonding", "hydrogen_is": "a hydroxyl", "hydrogen": [{"nearest_O_Å": 0.997, "next_O_Å": 1.73, "between_those_O_Å": 2.66, "nearest_O's_metals": "Zn at 1.99 Å (4 O), Zn at 2.15 Å (4 O), Zn at 2.18 Å (5 O)", "Bader_charge_e": 0.6}], "from_the_chosen_site_Å": 2.83, "film's_change": {"furthest_move": "Zn by 0.69 Å", "move_over_0.5_Å": "1 Zn and 1 O", "bonds_broken": "1 Zn–O", "bonds_made": "2 Zn–O"}, "atoms_within_3.5_Å_xyz": "H 0.00 0.00 0.00; O 0.26 -0.96 -0.08; O -1.13 1.28 0.30; Zn -1.66 -1.49 -0.11; Zn 0.65 -1.06 2.03; Zn 0.40 -1.17 -2.25; Zn 0.17 2.40 1.19; O 0.51 1.10 -2.42; O 0.83 0.93 2.41; In -1.53 1.50 -1.74; Zn 2.06 1.55 -1.33; O -2.27 -0.56 -1.72; Zn -2.31 0.66 1.68; O 2.93 0.65 0.17; Zn 2.74 -1.33 -0.15; O 1.25 3.15 -0.37; O -2.77 -1.34 1.48; O 2.33 -1.97 1.70", "H's_wavenumbers_cm⁻¹": [3116, 1129, 980], "formation_energy_eV": {"r²SCAN": -1.13, "HSE06": -0.98, "DD-PBE0": -0.67, "HISS": -0.66, "HSE06, relaxed": -0.96}, "of_which_the_images'_correction_in_r²SCAN_eV": 0.11, "to_add_for_a_free_energy_eV": {"for its H, against 0.05 bar of H₂": {"100 °C": 0.44}}}, {"charge": "0", "searched_without": "any start from the hydroxyl beside trapped electrons, which with one electron may be a form too, and the lowest", "starting_structures": "2, of which 2 gave electrons to the conduction band", "no_form": "r²SCAN found none here, and the hybrids weren't tried."}, {"charge": "−1", "searched_as": "H⁻ on metal", "starting_structures": "45, of which 6 went to another place or bonding and 16 gave electrons to the conduction band", "hydrogen_is": "H on metal", "hydrogen": [{"nearest_O_Å": 2.492, "its_metals": "Zn at 1.71 Å (3 O), In at 1.87 Å (4 O)", "Bader_charge_e": -0.44}], "from_the_chosen_site_Å": 2.83, "film's_change": {"furthest_move": "O by 1.36 Å", "move_over_0.5_Å": "3 O and 1 Zn", "bonds_broken": "1 In–O and 2 Zn–O", "bonds_made": "1 In–O and 3 Zn–O"}, "atoms_within_3.5_Å_xyz": "H 0.00 0.00 0.00; Zn 1.30 -0.95 -0.58; In -1.48 -0.38 1.07; O -2.28 -0.50 -0.88; O 2.18 -0.59 1.07; O 1.38 2.11 -0.63; Zn -0.79 2.52 -0.66; Zn 2.15 1.44 1.02; O -0.59 2.33 1.49; O -0.36 -0.55 2.87; Zn 1.10 1.35 -2.40; O 0.71 -2.75 -0.93; O 1.54 -0.58 -2.55; Zn -1.76 0.20 -2.64; Zn 1.27 -1.61 2.49; O -1.69 -2.54 1.11; O -0.78 1.92 -2.54; Zn 0.18 1.38 3.06; Zn -2.21 -2.51 -0.93", "H's_wavenumbers_cm⁻¹": [1556, 856, 711], "highest_filled_Kohn–Sham_level_with_over_8%_on_H,_where_near_or_over_the_valence_edge_eV": {"r²SCAN": -0.7, "HSE06": -1.72, "DD-PBE0": -2.43, "HISS": -2.55, "HSE06, relaxed": -1.74}, "formation_energy_eV": {"r²SCAN": 1.48, "HSE06": 1.33, "DD-PBE0": 1.01, "HISS": 0.87, "HSE06, relaxed": 1.3}, "of_which_the_images'_correction_in_r²SCAN_eV": 0.1, "to_add_for_a_free_energy_eV": {"for its H, against 0.05 bar of H₂": {"100 °C": 0.31}}}, {"charge": "−1", "searched_as": "a hydroxyl beside two trapped electrons", "starting_structures": "93, of which 65 gave electrons to the conduction band, 5 trapped their charge elsewhere in the film and 6 went to another place or bonding", "hydrogen_is": "a hydroxyl", "hydrogen": [{"nearest_O_Å": 0.974, "next_O_Å": 2.19, "between_those_O_Å": 2.99, "nearest_O's_metals": "Zn at 2.01 Å (4 O), Zn at 2.10 Å (5 O), Zn at 2.11 Å (4 O)", "Bader_charge_e": 0.58}], "trapped_electrons": {"of_the_highest_filled_level": "In with 4 O has 16% (and gains 0.52 e), Zn with 3 O has 15% (and gains 0.41 e)", "closest_of_those_metals": "In–Zn at 2.72 Å, against 4.58 in the perfect film"}, "from_the_chosen_site_Å": 2.2, "film's_change": {"furthest_move": "Zn by 1.53 Å", "move_over_0.5_Å": "1 Zn", "bonds_broken": "2 Zn–O", "bonds_made": "1 In–O and 1 Zn–O"}, "atoms_within_3.5_Å_xyz": "H 0.00 0.00 0.00; O 0.88 -0.21 -0.36; O -1.00 0.15 1.94; Zn 1.74 -0.40 1.55; Zn 0.45 -0.69 -2.26; Zn 1.89 1.58 -0.79; O -1.33 0.04 -2.30; O -1.15 2.50 -0.22; Zn -2.35 1.09 -0.98; O 1.74 1.81 1.18; In -0.30 2.20 1.81; O -2.97 -0.35 0.16; Zn 0.66 -2.91 -0.33; O -1.43 -2.63 -0.57; O 1.46 -2.49 1.35; In -1.95 -2.11 1.38", "H's_wavenumbers_cm⁻¹": [3595, 907, 769], "trapped_electrons'_Kohn–Sham_level_eV": {"r²SCAN": 0.24, "HSE06": -0.21, "DD-PBE0": -0.86, "HISS": -0.57, "HSE06, relaxed": -0.38}, "formation_energy_eV": {"r²SCAN": 1.03, "HSE06": 0.92, "DD-PBE0": 0.62, "HISS": 0.83, "HSE06, relaxed": 0.9}, "of_which_the_images'_correction_in_r²SCAN_eV": 0.07, "to_add_for_a_free_energy_eV": {"for its H, against 0.05 bar of H₂": {"100 °C": 0.44}}, "relaxed_at_+1,_in_r²SCAN_at_the_lower_cutoff": {"over_the_form_given_at_+1_eV": 0.81, "film's_furthest_atom_from_its_first_place_Å": 0.81}}], "level_(+1/−1)_from_the_conduction_edge_eV": {"r²SCAN": 1.08, "HSE06": 0.95, "DD-PBE0": 0.65, "HISS": 0.74, "HSE06, relaxed": 0.93}, "that_level_with_each_form_at_−1_eV": {"searched as H⁻ on metal": {"r²SCAN": 1.31, "HSE06": 1.16, "DD-PBE0": 0.84, "HISS": 0.77, "HSE06, relaxed": 1.13}, "searched as a hydroxyl beside two trapped electrons": {"r²SCAN": 1.08, "HSE06": 0.95, "DD-PBE0": 0.65, "HISS": 0.74, "HSE06, relaxed": 0.93}}, "stable_charge_at_the_conduction_edge,_before_any_hop": {"r²SCAN": "+1", "HSE06": "+1", "DD-PBE0": "+1", "HISS": "+1", "HSE06, relaxed": "+1"}, "those_methods_agree_on_it": true, "notes": ["In the first form at −1, the film doesn't go back once the defect is undone, but in r²SCAN stays 0.23 eV over where it began.", "In the second form at −1, in r²SCAN and HSE06, the highest filled level lies over the conduction edge or within 0.3 eV of it, so in a larger cell the band may take its electrons."], "note_on_the_runs": "A run of rough relaxations has up to four, with the time of all and the steps of the longest.", "run_times": ["rough r²SCAN relaxations of a search, in our DFT code, 30 runs (150 to 151 atoms): 36 to 357 s each on 8 vCPUs (AMD EPYC, Intel Xeon).", "relaxations with a learned potential, and not DFT, 2 runs (151 atoms): 6 s each on one shared H100.", "r²SCAN relaxation and single point, in our DFT code, 6 runs (150 to 151 atoms): 128 to 498 s each on 8 vCPUs (AMD EPYC, Intel Xeon).", "single points in HSE06, DD-PBE0, HISS, with the search for lower states, in our DFT code, 2 runs (151 atoms): 502 to 994 s each on 16 vCPUs (AMD EPYC, Intel Xeon).", "HSE06 relaxation and single point, in our DFT code, 2 runs (151 atoms): 246 to 465 s each on 16 vCPUs (AMD EPYC).", "r²SCAN force constants by finite differences, in our DFT code, 3 runs (151 atoms): 183 to 291 s each on 8 vCPUs (AMD EPYC).", "rough r²SCAN relaxations of a search, in our DFT code, 28 runs (150 to 151 atoms): 82 to 1,052 s each on 4 vCPUs (AMD EPYC, Intel Xeon).", "the molecule H₂ in each method, in our DFT code (2 atoms): 64 s on one H200.", "single points in HSE06, DD-PBE0, HISS, with the search for lower states, in our DFT code (151 atoms): 40 s on one H100.", "HSE06 relaxation and single point, in our DFT code (151 atoms): 21 s on one H100.", "single points in HSE06, DD-PBE0, HISS, with the search for lower states, in our DFT code (150 atoms): 31 s on one H200.", "HSE06 relaxation and single point, in our DFT code (150 atoms): 16 s on one H200.", "single points in r²SCAN, HSE06, DD-PBE0, HISS, with the search for lower states, in our DFT code (150 atoms): 86 s on one H200.", "single points in HSE06, with the search for lower states, in our DFT code (150 atoms): 28 s on one H200."]}